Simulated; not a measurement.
{"formula": "CaGe2", "space_group": "R-3m", "property": "shifts of the vibrations at Γ with pressure", "method": {"name": "harmonic modes at Γ, from force constants by perturbation theory in r²SCAN, in cells with 2% less and more volume, with the shape and atoms relaxed", "program": "The DFT code, with our own scripts for the modes and their slopes", "known_error": "In our only test on a metal, Sb, the slope was nearly twice the measured one, while in 14 insulators without moments, half of 62 measured slopes, all under 10 cm⁻¹ per GPa, were met within 0.4."}, "notes": ["A Grüneisen parameter is −d ln ν/d ln V, and a slope is that times the frequency over the bulk modulus, both at zero pressure and 0 K.", "In our tests, two codes' Grüneisen parameters differed by up to 0.15 for lines above 170 cm⁻¹, and mostly by up to 0.4 for those from 90 to 150, and none under 90 was compared. For a line near 90 cm⁻¹ that pressure softens fast, they were −5.9 and −4.4.", "In our tests on 20 non-magnetic metals in r²SCAN, 1.5 times the k-points along each axis changed the highest line's Grüneisen parameter by 3% or less in 18, and by 10 and 14% in the other two.", "The k-points can move a metal's low modes far: in our tests a denser mesh raised one by half in one metal, and made a large imaginary one real in another."], "caution": "Some of these results are doubtful; see the notes after them.", "structure": {"cell": {"a": 3.974, "c": 15.719}, "sites": [["Ca", "3a", 0, 0, 0], ["Ge", "6c", 0, 0, 0.2015]], "relaxed_in": "r²SCAN", "starting_structure": "a calculated one from the Materials Project"}, "values": {"highest_mode_slope_cm-1_per_GPa": 3.3, "highest_mode_gruneisen_parameter": 0.8, "least_gruneisen_parameter_of_modes_from_50_cm-1": 0.8, "modes": [{"frequency_cm-1": 144, "symmetry": "Eu", "allowed_in": "infrared", "gruneisen_parameter": 1.8, "slope_cm-1_per_GPa": 4.6, "kinetic_energy_and_motion": "Ca 78%, Ge 22%"}, {"frequency_cm-1": 222, "symmetry": "A2u", "allowed_in": "infrared", "gruneisen_parameter": 1.81, "slope_cm-1_per_GPa": 7.1, "kinetic_energy_and_motion": "Ca 78%, Ge 22%"}, {"frequency_cm-1": 232, "symmetry": "Eg", "allowed_in": "Raman", "gruneisen_parameter": 1.09, "slope_cm-1_per_GPa": 4.5, "kinetic_energy_and_motion": "Ge 100%; stretches Ge–Ge"}, {"frequency_cm-1": 239, "symmetry": "A1g", "allowed_in": "Raman", "gruneisen_parameter": 0.8, "slope_cm-1_per_GPa": 3.3, "kinetic_energy_and_motion": "Ge 100%"}], "bulk_modulus_GPa": 57, "percent_change_of_axes_for_1_percent_of_volume": {"a": 0.34, "c": 0.32}}, "ground_state": {"method": "r²SCAN", "program": "dft", "energy_above_hull_meV_per_atom": 0, "magnetic_order": "none"}, "notes_on_the_results": {"notes": ["If it's really a metal, free electrons largely hide the infrared lines.", "A separate calculation of its harmonic spectrum, by frozen waves, found no imaginary mode at its own wavevectors."]}, "run_times": {"this_property": ["r²SCAN relaxation in a fixed cell, 5 runs (3 atoms, 4,000 k-points): from 7 s (1 step) to 15 s (2 steps) on 16 vCPUs (Intel Xeon), summing to 53 s.", "r²SCAN DFPT Γ-point phonons with their ground state, 3 runs (3 atoms, 4,000 k-points): 3.9 to 5.1 min each on 16 vCPUs (Intel Xeon), summing to 14 min.", "Together these used 3.9 vCPU-hours."]}}